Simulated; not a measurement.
{"formula": "CsBiSnCl6", "space_group": "P312", "property": "relaxed structure and formation energy", "method": {"name": "r²SCAN+rVV10", "program": "dft"}, "notes": ["A learned potential took the relaxation's first steps, and DFT finished it. No distortion of lower symmetry was looked for, except any that an order of spins or orbitals brings, so the crystal may be unstable against one.", "The values with spin–orbit coupling rest on a further run, with no atom moved. All the others leave it out. In our tests on four compounds of Pb, formation energies lay 0.12 eV per atom below measured enthalpies on average without the coupling, and 0.03 below with it.", "The hull is built from a list of measured and predicted phases of these elements, in the same method. Most of those were relaxed by a learned potential and then loosely by DFT, which in a few left the potential's cell as it was.", "Without spin–orbit coupling, which lowers free atoms of Tl, Pb, Bi and Po, the cohesive energy is too high.", "The formation energy is relative to bcc Cs, rhombohedral Bi, grey Sn and Cl₂ molecules.", "Our list of phases has no other structure of this formula, so none was compared.", "Without spin–orbit coupling, the gap in r²SCAN+rVV10 of a compound of Pb, Bi or Po can be far wider than the real one, as it is in PbTe and Bi₂Te₃.", "With spin–orbit coupling a gap in r²SCAN+rVV10 is usually too narrow, so it needn't be nearer the real one than the gap without."], "values": {"formation_energy_eV_per_atom": -1.457, "energy_above_hull_meV_per_atom": 68, "cohesive_energy_eV_per_atom": 3.09, "band_gap_eV": 3.19, "gap_is_direct": false, "least_direct_gap_eV": 3.25, "density_g_per_cm3": 3.36, "volume_Å3_per_atom": 36.95, "magnetic_order": "none", "formation_energy_with_spin_orbit_eV_per_atom": -1.403, "band_gap_with_spin_orbit_eV": 2.39, "least_direct_gap_with_spin_orbit_eV": 2.39, "dimensions_of_bonding": 3, "is_polar": false, "nearest_neighbours_Å": {"Bi–Cl": 2.72, "Sn–Cl": 2.84, "Cs–Cl": 3.43}, "neighbours": {"Cs": "6 Cl at 3.43 Å [CsCl₆ octahedron]", "Bi": "6 Cl at 2.72 Å [BiCl₆ octahedron, angles 84 to 99°]", "Sn": "6 Cl at 2.84 Å [SnCl₆ octahedron, angles 80 to 99°]", "Cl": "1 Bi at 2.72 Å, 1 Sn at 2.84 Å (Bi–Cl–Sn 98°) and 1 Cs at 3.43 Å"}, "lowest_mixture_of_other_formulas": [{"formula": "CsBi2Cl7", "space_group": "Pnma", "share_of_atoms": 0.556, "formation_energy_eV_per_atom": -1.507, "structure_is_by_analogy": true}, {"formula": "CsSn2Cl5", "space_group": "I4/mcm", "share_of_atoms": 0.444, "formation_energy_eV_per_atom": -1.546, "structure_is_from": "the Materials Project"}], "energy_above_that_mixture_meV_per_atom": 68}, "structure": {"cell": {"a": 7.275, "c": 7.255}, "sites": [["Cs", "1a", 0, 0, 0], ["Bi", "1d", "1/3", "2/3", 0.5], ["Sn", "1f", "2/3", "1/3", 0.5], ["Cl", "6l", 0.0126, 0.3872, 0.2784]], "relaxed_in": "r²SCAN+rVV10", "before_relaxation": {"source": "a calculated one from the Alexandria database", "space_group": "P312", "cell": {"a": 7.369, "c": 7.646}, "sites": [["Cs", "1a", 0, 0, 0], ["Bi", "1d", "1/3", "2/3", 0.5], ["Sn", "1f", "2/3", "1/3", 0.5], ["Cl", "6l", 0.0136, 0.3836, 0.2907]]}}, "notes_on_the_results": {"notes": ["Through its 6 Cl, Bi shares edges with 3 Sn. Through its 6 Cl, Sn shares edges with 3 Bi. That count leaves out Cs.", "No moments survive from a start with parallel spins.", "The band gap is indirect, from a point near k = (0.67, −0.33, 0.33) to A. The least direct gap lies at A. Here k is in the reciprocal axes of the conventional cell."], "on_the_method": {"known_error": "On compounds with a large volume per atom in our tests, it missed measured formation enthalpies by 0.06 eV per atom and volumes by 1.7% on average. Its competing phases and elements may have used any of our builds. Put on one zero, their energies agreed within 0.13 meV per atom in nine of ten, but about one magnetic run in fifty ended in another state."}}, "run_times": {"relaxation_and_ground_state": ["The learned potential PET-MAD, first guess at the structure, which DFT may not use (9 atoms): 11 s on 4 vCPUs (Intel Xeon).", "r²SCAN+rVV10 single point, 2 runs (9 atoms): 6 s (3×3×3 k-mesh) and 27 s (48 k-points, spin-polarised) on 4 vCPUs.", "r²SCAN+rVV10 relaxation (9 atoms, 48 k-points, 8 steps): 42 s on 4 vCPUs (Intel Xeon).", "r²SCAN+rVV10 relaxation (9 atoms, 5×5×5 k-mesh, 2 steps): 4 s on 16 vCPUs (AMD EPYC).", "r²SCAN+rVV10 single point with band energies, 2 runs (9 atoms, 4×4×4 k-mesh): 15 s (bands at 35 k-points) and 17 s (bands at 10 k-points) on 4 vCPUs.", "r²SCAN+rVV10+SOC single point with band energies, 2 runs (9 atoms, 3×3×3 k-mesh): 6 s (bands at 9 k-points) and 7 s (with a search for the band edges over many further k-points) on 16 vCPUs (AMD EPYC).", "Together these used 12 vCPU-minutes."]}}